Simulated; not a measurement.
{"formula": "Cu2BS3", "space_group": "Cmc2_1", "property": "band gap", "method": {"name": "HSE06, without phonons or spin–orbit coupling", "program": "dft", "known_error": "In our tests HSE06 closed several narrow gaps, of up to 0.3 eV, and an optical one of 0.75 eV. A zero can also be false where the real crystal has a lower symmetry."}, "notes": ["The calculation keeps the crystal's symmetry, so it could miss a gap that needs orbitals or charges to order, or atoms to pair."], "caution": "The crystal's structure or ground state is in some doubt; see the notes after the results.", "structure": {"cell": {"a": 10.412, "b": 6.106, "c": 5.745}, "sites": [["Cu", "8b", 0.1591, 0.1588, 0], ["B", "4a", 0, 0.3486, 0.4774], ["S", "4a", 0, 0.3637, 0.8327], ["S", "8b", 0.1506, 0.1936, 0.3853]], "relaxed_in": "r²SCAN", "starting_structure": "a calculated one from the Alexandria database"}, "values": {"band_gap_eV": 0.0}, "ground_state": {"method": "r²SCAN", "program": "dft", "energy_above_hull_meV_per_atom": 18, "band_gap_eV": 0.0, "magnetic_order": "none"}, "notes_on_the_results": {"notes": ["The remaining notes are on the crystal's structure and ground state.", "Another structure of this formula, one built by analogy with a form of Cu₂GaS₃, in space group Cc, lies 16 meV per atom below the crystal."]}, "run_times": {"this_property": ["HSE06 single point with band energies (12 atoms, 105 k-points, bands at 10 k-points): 3.2 min on 16 vCPUs (AMD EPYC).", "HSE06 single point (12 atoms, 105 k-points): 78 s on 16 vCPUs (Intel Xeon).", "Together these used 73 vCPU-minutes."]}}